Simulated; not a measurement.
{"formula": "Rb3Au3Cl8", "space_group": "C2/c", "property": "relaxed structure and formation energy", "method": {"name": "r²SCAN+rVV10", "program": "dft"}, "notes": ["The values with spin–orbit coupling rest on a further run, with no atom moved. All the others leave it out.", "The hull is built from a list of measured and predicted phases of these elements, in the same method. Most of those were relaxed by a learned potential and then loosely by DFT, which in a few left the potential's cell as it was.", "In our tests the cohesive energies of 22 transition metals missed by 0.4 eV per atom on average, and a compound carries its elements' errors in proportion.", "A label such as Rb1 counts that element's sites, in the structure's order.", "The formation energy is relative to bcc Rb, fcc Au and Cl₂ molecules.", "Our list of phases has no other structure of this formula, so none was compared."], "caution": "Some of these results are doubtful; see the notes after them.", "values": {"formation_energy_eV_per_atom": -1.288, "energy_above_hull_meV_per_atom": 0, "cohesive_energy_eV_per_atom": 3.03, "band_gap_eV": 0.58, "gap_is_direct": true, "least_direct_gap_eV": 0.58, "density_g_per_cm3": 4.88, "volume_Å3_per_atom": 27.51, "magnetic_order": "none", "formation_energy_with_spin_orbit_eV_per_atom": -1.284, "band_gap_with_spin_orbit_eV": 0.52, "least_direct_gap_with_spin_orbit_eV": 0.52, "dimensions_of_bonding": 3, "is_polar": false, "nearest_neighbours_Å": {"Au–Cl": 2.3, "Rb–Cl": 3.23}, "neighbours": {"Rb1": "8 Cl at 3.23 to 3.76 Å [2 more Cl at 4.08 Å]", "Rb2": "11 Cl at 3.27 to 4.04 Å", "Au1": "6 Cl (4 at 2.34 and 2 at 3.13 Å) [AuCl₄ square]", "Au2": "4 Cl (2 at 2.30, 1 at 2.93 and 1 at 3.12 Å, the nearest two 172° apart) and 1 Au at 2.95 Å [AuCl₄, all to one side, with angles of 75 to 172°; 1 more Cl at 3.29 Å]", "Cl1 and Cl3": "2 Au (1 at 2.30 to 2.34 and 1 at 2.93 to 3.13 Å) and 4 Rb (2 at 3.23 to 3.52 and 2 at 3.86 to 4.08 Å)", "Cl2": "2 Au at 2.34 and 3.12 Å and 4 Rb at 3.43 to 3.52 Å", "Cl4": "1 Au at 2.30 Å and 4 Rb (2 at 3.26 to 3.28 and 2 at 3.76 to 4.04 Å)"}, "shortest_distances_of_other_pairs_Å": {"Rb–Au": 3.94}, "lowest_mixture_of_other_formulas": [{"formula": "RbAuCl3", "space_group": "P2_1/c", "share_of_atoms": 0.893, "formation_energy_eV_per_atom": -1.258, "structure_is_by_analogy": true}, {"formula": "RbCl", "space_group": "Pm-3m", "share_of_atoms": 0.071, "formation_energy_eV_per_atom": -2.282, "structure_is_from": "the Materials Project"}, {"formula": "Au", "share_of_atoms": 0.036}], "energy_above_that_mixture_meV_per_atom": -1}, "measured": ["Measured at an unlisted temperature: a = 12.020 Å, b = 7.522 Å, c = 18.290 Å and β = 97.62° (Strähle et al., Zeitschrift für anorganische und allgemeine Chemie, 1979; COD 1510488). The relaxed volume is 6.0% smaller. In the measured cell, the relaxed fractional coordinates put every atom within 0.25 Å of its measured place. One Au atom's 4 nearest Cl in the measured crystal lie at a mean of 2.29 Å, and in the relaxed one the same atoms lie at a mean of 2.34 Å. Either the calculation or the measurement may be at fault, since published coordinates are often much less sure than the cell.", "Measured: volume 29.27 Å³/atom (diffraction)."], "structure": {"cell": {"a": 11.713, "b": 7.483, "c": 17.843, "beta": 99.93}, "sites": [["Rb", "4e", 0, 0.0147, 0.25], ["Rb", "8f", 0.1824, 0.5119, 0.5742], ["Au", "4a", 0, 0, 0], ["Au", "8f", 0.1099, 0.4966, 0.8049], ["Cl", "8f", 0.0365, 0.2909, 0.8801], ["Cl", "8f", 0.0661, 0.2226, 0.426], ["Cl", "8f", 0.1842, 0.0181, 0.0756], ["Cl", "8f", 0.2079, 0.3006, 0.2426]], "relaxed_in": "r²SCAN+rVV10", "before_relaxation": {"source": "a measured one from the Crystallography Open Database", "space_group": "C2/c", "cell": {"a": 12.02, "b": 7.522, "c": 18.29, "beta": 97.62}, "sites": [["Rb", "4e", 0, 0.0147, 0.25], ["Rb", "8f", 0.1827, 0.4937, 0.5851], ["Au", "4a", 0, 0, 0], ["Au", "8f", 0.1146, 0.4938, 0.8071], ["Cl", "8f", 0.0439, 0.2861, 0.8782], ["Cl", "8f", 0.0623, 0.2227, 0.4302], ["Cl", "8f", 0.1758, 0.0296, 0.0633], ["Cl", "8f", 0.203, 0.2996, 0.2464]]}}, "notes_on_the_results": {"notes": ["DFT reaches this structure both by itself and after a learned potential has taken the relaxation's first steps. No distortion of lower symmetry was looked for, except any that an order of spins or orbitals brings, so the crystal may be unstable against one.", "With a gap as narrow as this crystal's, r²SCAN+rVV10 can put the wrong valley lowest, as it does in Ge.", "Its volume ends 6% smaller than in the measured structure from which it began, which is beyond the usual error.", "Through its 6 Cl, Au1 shares corners with 6 Au (Au–Cl–Au 166 to 169°). Through its 4 Cl, Au2 shares corners with 3 Au (Au–Cl–Au 166 to 169°). That count leaves out Rb.", "The RbCl in the mixture lies 5 meV per atom below its usual form, which is in space group Fm-3m (COD 9009736).", "The relaxed crystal is itself among the listed phases, one from the Materials Project, and the Materials Project or the COD lists a sample in its space group.", "No moments survive from a start with parallel spins.", "The band gap is direct, at the zone-boundary point k = (1, 0, 0). Here k is in the reciprocal axes of the conventional cell.", "In our tests on compounds of Rh, Ir, Pd, Pt or Au with oxygen or a halogen, so narrow a gap in r²SCAN+rVV10 was typically 45 to 65% narrower than HSE06's, which may itself be too wide."], "on_the_method": {"known_error": "On compounds with a large volume per atom in our tests, it missed measured formation enthalpies by 0.06 eV per atom and volumes by 1.7% on average. Its competing phases and elements may have used any of our builds. Put on one zero, their energies agreed within 0.13 meV per atom in nine of ten, but about one magnetic run in fifty ended in another state."}}, "run_times": {"relaxation_and_ground_state": ["The learned potential PET-MAD, first guess at the structure, which DFT may not use (28 atoms): 18 s on 4 vCPUs (AMD EPYC).", "r²SCAN+rVV10 single point, 6 runs (28 atoms): from 10 s (24 k-points) to 23 s (64 k-points) on 16 vCPUs (AMD EPYC), summing to 1.7 min.", "r²SCAN+rVV10 relaxation, 3 runs (28 atoms): from 13 s (15 k-points, 3 steps) to 28 s (30 k-points, 6 steps) on 16 vCPUs (AMD EPYC), summing to 55 s.", "r²SCAN+rVV10 single point with band energies, 2 runs (28 atoms, 36 k-points): 15 s (bands at 5 k-points) and 30 s (bands at 64 k-points) on 16 vCPUs (AMD EPYC).", "r²SCAN+rVV10+SOC single point with band energies (28 atoms, 24 k-points, bands at 12 k-points): 37 s on 16 vCPUs (AMD EPYC).", "Together these used 65 vCPU-minutes."]}}